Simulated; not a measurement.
{"formula": "Ca3C3Se", "space_group": "P-6m2", "property": "refractive index and optical absorption", "method": {"name": "r²SCAN by independent particles, moved to HSE06's gap, without excitons, local fields, phonons or spin–orbit coupling", "program": "dft", "known_error": "In our tests on 54 crystals with direct gaps over 1.2 eV, it missed the refractive index measured below the gap by 3% on average, while Abbe numbers were about a quarter too high, and absorption near the edge was often only half the measured."}, "notes": ["Local fields, which are strong in a molecule or a molecular ion, would lower the index most along its bonds, and can halve the birefringence.", "The onsets share the error of HSE06's gap. In our tests on 150 semiconductors to which it gave 1 to 4 eV, HSE06 missed the measured gap by 0.3 eV on average, and was up to about 1 eV too narrow in ionic ones.", "The remaining notes are on the crystal's structure and ground state.", "The gap in r²SCAN is typically 20 to 30% too narrow, by our tests."], "caution": "Some of these results are doubtful; see the notes after them.", "values": {"refractive_index_at_long_wavelengths": 2.33, "electronic_permittivity": 5.43, "refractive_index_at_589_nm": 2.55, "refractive_index_at_589_nm_by_polarisation": {"across c": 2.23, "along c": 3.09}, "birefringence_at_long_wavelengths": 0.549, "birefringence_at_589_nm": 0.856, "abbe_number": null, "onset_of_direct_absorption_at_1_per_μm_eV": 2.77, "onset_above_band_gap_eV": 0.84, "onset_of_direct_absorption_at_10_per_μm_eV": 2.81, "direct_absorption_at_589_nm_per_μm": 0, "efficiency_of_an_ideal_solar_cell_0.5_μm_thick_by_direct_absorption_percent": 4.9}, "structure": {"cell": {"a": 4.076, "c": 9.236}, "sites": [["Ca", "1a", 0, 0, 0], ["Ca", "2h", "1/3", "2/3", 0.3053], ["C", "1e", "2/3", "1/3", 0], ["C", "2i", "2/3", "1/3", 0.1439], ["Se", "1b", 0, 0, 0.5]], "relaxed_in": "r²SCAN", "starting_structure": "a calculated one from the Open Quantum Materials Database"}, "ground_state": {"method": "r²SCAN", "program": "dft", "energy_above_hull_meV_per_atom": 95, "magnetic_order": "none"}, "notes_on_the_results": {"notes": ["Every transition is moved up by 0.54 eV, which makes the least direct gap 2.77 eV, as in HSE06. The band gap in HSE06 is 1.93 eV, and without phonons nothing is absorbed between the two.", "The transition across r²SCAN's least direct gap, at M, is forbidden or nearly so: its Kane energy 2|p|²/m is under 0.01 eV. The first transition at that point whose mean Kane energy is 1 eV or more lies 0.39 eV higher. But absorption is strong just above that gap, so the transition across the least direct gap doesn't describe the edge.", "Some polarisation reaches 1 per μm at 2.77 eV, and at 2.98 eV all of them do, a spread of 0.21 eV. By axis, it is first reached at 2.98 eV across c and 2.77 eV along c.", "Up to 10 eV, the mean ε₂, smoothed, has peaks of 5.0 at 3.3 eV, 7.2 at 5.0 eV, 7.1 at 6.7 eV and 5.0 at 8.8 eV.", "The mean index rises by 0.2867 from 656 to 486 nm, for an Abbe number of 5.4, which doesn't count, since with phonons the crystal would absorb some of that light across its indirect gap.", "Sunlight (AM1.5G) offers 16.3 mA/cm² above the band gap of 1.93 eV, of which a film 500 nm thick on a mirror, with no reflection at its front, absorbs 3.3 by direct transitions. With only the radiative loss of a perfect absorber with that gap, a film's efficiency would be 4.9%. With so indirect a gap a real film also absorbs with a phonon's help, as silicon does, and could be far more efficient."]}, "run_times": {"this_property": ["HSE06 single point with band energies (7 atoms, 147 k-points, bands at 6 k-points): 44 s on 16 vCPUs (AMD EPYC).", "r²SCAN single point with independent-particle optics, 2 runs (7 atoms, 147 k-points): 11 s (1 k-point for the optics, 27 empty bands) and 2.3 min (42 empty bands) on 4 vCPUs (AMD EPYC).", "Together these used 22 vCPU-minutes."]}}